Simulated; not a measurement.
{"formula": "IrSbS4", "space_group": "C2/m", "property": "band gap under pressure", "method": {"name": "r²SCAN+rVV10, from cells of slightly less and more volume with the shape and atoms relaxed, at 0 K", "program": "dft", "known_error": "In our tests of r²SCAN on nine mostly stiff crystals without moments, the gap's dE/d ln V was on average 1.0 eV from the measured one and its dE/dP 7 meV per GPa, though a soft crystal's error per GPa can be many times that."}, "notes": ["Its molecules, chains or layers are only weakly bound to one another, so the modulus, and any slope per GPa, is rough.", "The slopes leave out spin–orbit coupling, which can change them.", "The remaining notes are on the crystal's structure and ground state.", "The gap in r²SCAN+rVV10 is typically 20 to 30% too narrow, by our tests."], "caution": "Some of these results are doubtful; see the notes after them.", "values": {"gap_slope_with_pressure_meV_per_GPa": null, "gap_slope_with_log_volume_eV": null, "least_direct_gap_slope_with_log_volume_eV": 1.76, "hydrostatic_bulk_modulus_GPa": 26.6}, "structure": {"cell": {"a": 12.655, "b": 3.603, "c": 6.203, "beta": 117.77}, "sites": [["Ir", "2a", 0, 0, 0], ["Sb", "2d", 0, 0.5, 0.5], ["S", "4i", 0.1238, 0, 0.8083], ["S", "4i", 0.3874, 0, 0.7421]], "relaxed_in": "r²SCAN+rVV10", "starting_structure": "a calculated one from the Alexandria database"}, "ground_state": {"method": "r²SCAN+rVV10", "program": "dft", "energy_above_hull_meV_per_atom": 0, "band_gap_eV": 1.2, "band_gap_with_spin_orbit_eV": 1.19, "magnetic_order": "none"}, "notes_on_the_results": {"notes": ["With 2% less and more volume (steps of 0.02 in ln V), and the shape and atoms relaxed, the pressure changes by +0.59 and −0.47 GPa, which is a bulk modulus of 26.6 GPa. Each 1% of volume changes a by 0.70%, b by 0.05% and c by 0.05%, and the angles too.", "The r²SCAN+rVV10 gap changes by −89 meV when squeezed and by +71 meV when stretched. Those make no single slope, as the top of the valence bands moves to another k-point when stretched. The squeezed side alone gives a dE/d ln V of 4.44 eV and the stretched side 3.54, and neither counts as a result.", "The least direct gap changes by −35 meV when squeezed and by +36 meV when stretched, so its dE/d ln V is 1.76 eV and its dE/dP is −66.1 meV per GPa."]}, "run_times": {"this_property": ["r²SCAN+rVV10 relaxation in a fixed cell, 9 runs (6 atoms, 324 k-points): from 8 s (3 steps) to 30 s (4 steps) on 16 vCPUs (AMD EPYC), summing to 2.1 min.", "r²SCAN+rVV10 single point with band energies, 3 runs (6 atoms): from 10 s (80 k-points, bands at 65 k-points) to 11 s (64 k-points, bands at 66 k-points) on 4 vCPUs (AMD EPYC), summing to 31 s.", "Together these used 36 vCPU-minutes."]}}